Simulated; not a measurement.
{"subject": "Segregation of C in place of Si to the Σ9 (221)[1-10] symmetric tilt boundary of CoSi2 (fluorite)", "series": ["Guests in place of Si at the Σ9 (221)[1-10] symmetric tilt boundary of CoSi2 (fluorite), in which the guest changes", "C in place of Si at the grain boundaries of CoSi2 (fluorite), in which the boundary changes"], "method": "Plane-wave PAW r²SCAN, at a cutoff of 510 eV, with no spin–orbit coupling, zero-point energy or entropy. The periodic cell has 252 sites and one guest for every 1.27 nm² of the boundary, 11.3 Å from its images. Its size is fixed, and its second boundary, whose atoms are held, is 12.5 Å away. The learned potential PET-MAD proposed forms at the boundary from 55 starts. r²SCAN relaxed 9 of those forms, mostly the likeliest to be lowest. The perfect crystal, in a cell of 96 sites, was searched likewise. Throughout, the perfect crystal included, the guest replaces one Si atom. It may prefer another sort of site, which isn't compared here. A guest beside a vacancy wasn't tried, and a large one may lie lower there. Relaxations ran to 0.015 eV/Å, looser than the program's default, on 4 k-points with a Gaussian smearing of 0.25 eV. Each energy is a single point on 20 k-points, at a smearing of 0.15 eV, with a search for lower electronic states, extrapolated to no smearing. In those the program solves a few k-points and interpolates to the rest, which isn't its default, and the search's trials take a coarser mesh. The other cells' meshes are about as dense. The other methods are such single points on r²SCAN's lowest structures, scaled to their own volume of CoSi2: PBEsol (390 eV, lengths × 0.9993) and RPBE (390 eV, lengths × 1.0144). Neighbours are an element's atoms up to 1.25 times as far as its nearest. A segregation energy is a form's energy less that of the guest's lowest form in the perfect crystal, so a negative one means that the boundary binds it. Whether the guest would dissolve or precipitate isn't tested.", "known_errors": "In our tests on 6 cases in conducting compounds, twice the area moved the lowest segregation energy by 0.03 eV on average (3% of the mean size, and at most 0.05 eV), and the change in the work of separation by 0.02 eV on average (2% of the mean size, and at most 0.03 eV). Harder searches on other potentials found a form over 0.05 eV lower, in the bulk or at the boundary, in 1 of 20 random cases, and on the faces in 1 of 20. The wider cells were of NiAl, RuAl and TiN, the searches were in those, ZrN and TaN, and neither had a silicide or an antisite. ", "lab_check": "Too few measurements could be compared to pass or fail our segregation energies in conducting compounds. Against the only one, a loosely measured free energy in NiAl, r²SCAN bound the guest too strongly, by 438% of the measured size.", "clean_boundary": {"method": "r²SCAN", "crystal": "fluorite", "sigma": 9, "disorientation_deg": 38.94, "energy_J_m2": 0.974, "excess_volume_A": 0.09, "work_of_separation_J_m2": 2.75, "roomiest_hole_radius_A": 2.41, "roomiest_hole_radius_in_the_bulk_A": 2.3, "repeat_in_coincidence_cells": 1, "found_by": "A search of 718 trials on interatomic potentials, ranked by the learned PET-MAD, varied the grains' slide, the boundary's number of atoms and its repeat, at the crystal's composition. r²SCAN relaxed the lowest candidates, and this is the lowest of those that ended soundly, or the simplest that ties with it. Another form lies within 3% of its energy."}, "in_the_perfect_crystal": [{"form": "in place of Si", "r²SCAN": {"site_without_the_guest": {"neighbours": "4 Co at a mean 2.30 Å and 6 Si at a mean 2.66 Å", "Voronoi_volume_A3": 13.5}, "guest_off_that_site_A": 0.5, "guest_to_neighbours_A": {"Co": [1.9, 1.95, 1.96, 1.96], "Si": [2.38, 2.38, 2.39]}, "guest_Voronoi_volume_A3": 10.0, "largest_move_of_the_host_A": 0.6, "guest_Bader_charge_e": -0.94}}], "at_the_boundary": [{"form": "in place of Si, 0.2 Å from the plane", "such_places_per_nm2": 4.72, "r²SCAN": {"site_without_the_guest": {"neighbours": "3 Co at a mean 2.24 Å and 4 Si at a mean 2.53 Å", "Voronoi_volume_A3": 14.2}, "guest_off_that_site_A": 0.46, "guest_to_neighbours_A": {"Co": [1.85, 1.89, 1.92], "Si": [2.05, 2.16, 2.49]}, "guest_Voronoi_volume_A3": 10.2, "largest_move_of_the_host_A": 0.77, "guest_Bader_charge_e": -1.33, "segregation_energy_eV": -1.24}}, {"form": "in place of Si, 1.3 Å from the plane (the tightest site)", "such_places_per_nm2": 4.72, "r²SCAN": {"site_without_the_guest": {"neighbours": "4 Co at a mean 2.22 Å and 5 Si at a mean 2.61 Å", "Voronoi_volume_A3": 12.9}, "guest_off_that_site_A": 0.63, "guest_to_neighbours_A": {"Co": [1.88, 1.88, 1.89, 1.92], "Si": [2.03]}, "guest_Voronoi_volume_A3": 9.2, "largest_move_of_the_host_A": 0.87, "guest_Bader_charge_e": -1.19, "segregation_energy_eV": -1.22}}, {"form": "in place of Si, 2.0 Å from the plane", "such_places_per_nm2": 4.72, "r²SCAN": {"site_without_the_guest": {"neighbours": "3 Co at a mean 2.24 Å and 5 Si at a mean 2.55 Å", "Voronoi_volume_A3": 13.9}, "guest_to_neighbours_A": {"Si": [1.87, 2.31, 2.32], "Co": [1.89, 2.12, 2.13]}, "guest_Voronoi_volume_A3": 10.7, "largest_move_of_the_host_A": 0.77, "guest_Bader_charge_e": -1.52, "segregation_energy_eV": -1.01}}, {"form": "in place of Si, 2.8 Å from the plane", "such_places_per_nm2": 4.72, "r²SCAN": {"site_without_the_guest": {"neighbours": "4 Co at a mean 2.27 Å and 6 Si at a mean 2.69 Å", "Voronoi_volume_A3": 13.5}, "guest_off_that_site_A": 0.55, "guest_to_neighbours_A": {"Co": [1.85, 1.91, 1.92, 1.98], "Si": [2.24, 2.52, 2.58]}, "guest_Voronoi_volume_A3": 9.6, "largest_move_of_the_host_A": 0.91, "guest_Bader_charge_e": -0.96, "segregation_energy_eV": -0.8}}, {"form": "in place of Si, 1.9 Å from the plane", "such_places_per_nm2": 4.72, "r²SCAN": {"site_without_the_guest": {"neighbours": "4 Co at a mean 2.29 Å and 6 Si at a mean 2.60 Å", "Voronoi_volume_A3": 12.9}, "guest_off_that_site_A": 0.49, "guest_to_neighbours_A": {"Co": [1.94, 1.98, 1.98, 1.99], "Si": [2.14, 2.25, 2.39]}, "guest_Voronoi_volume_A3": 9.6, "largest_move_of_the_host_A": 0.63, "guest_Bader_charge_e": -1.18, "segregation_energy_eV": -0.39}}, {"form": "in place of Si, 1.3 Å from the plane (the roomiest site)", "such_places_per_nm2": 4.72, "r²SCAN": {"site_without_the_guest": {"neighbours": "4 Co at a mean 2.36 Å and 6 Si at a mean 2.69 Å", "Voronoi_volume_A3": 14.7}, "guest_off_that_site_A": 0.89, "guest_to_neighbours_A": {"Co": [1.85, 1.87, 1.91], "Si": [2.09, 2.24]}, "guest_Voronoi_volume_A3": 11.6, "largest_move_of_the_host_A": 0.83, "guest_Bader_charge_e": -1.06, "segregation_energy_eV": -0.08}}], "lowest_form": {"segregation_energy_eV": {"r²SCAN": -1.24, "PBEsol": -1.2, "RPBE": -1.1}, "agreement": "The methods agree on the sign. In r²SCAN, PBEsol and RPBE the boundary binds the guest. They span 0.14 eV, or 11% of the largest."}, "cohesion": {"method": "The cell is parted at the weakest cut that was found for the clean boundary (others may be as weak) by 13 Å of vacuum, with a dipole correction, and relaxed. The change in the work of separation is the guest's energy on the faces less that in its lowest form at the boundary (Rice and Wang's measure), so a positive one strengthens it and a negative one embrittles it. This is ideal brittle parting, with no plasticity, and it matters only as far as the guest gathers there. r²SCAN relaxed 5 of the potential's forms on the faces.", "lab_check": "Too few measurements could be compared to pass or fail our changes to cohesion in conducting compounds. r²SCAN had the right sign for 0 of 2 guests that mechanical tests find to strengthen NiAl's boundaries, or for 2 of 2 with the guest left where the cut finds it. No other compound was checked.", "with_the_guest_in_its_lowest_form_on_or_just_under_either_face": {"form": "in place of Si, 3.1 Å beneath the outermost plane of a face that ends in Co and Si", "r²SCAN": {"site_without_the_guest": {"neighbours": "4 Co at a mean 2.29 Å and 6 Si at a mean 2.64 Å", "Voronoi_volume_A3": 13.2}, "guest_off_that_site_A": 0.67, "guest_to_neighbours_A": {"Co": [1.85, 1.85, 1.92, 1.93], "Si": [2.2, 2.35]}, "guest_Voronoi_volume_A3": 9.2, "largest_move_of_the_host_A": 1.07, "guest_Bader_charge_e": -1.02, "change_in_work_function_eV": -0.01, "segregation_energy_eV": -1.26}, "change_in_work_of_separation_eV_per_guest": {"r²SCAN": -0.02, "PBEsol": 0.01, "RPBE": 0.02}, "at_this_coverage": {"r²SCAN": {"J_m2": 0.0, "percent_of_the_clean_work": -0.1}}, "agreement": "In r²SCAN, PBEsol and RPBE the value is within 0.05 eV of zero."}, "with_the_guest_left_where_that_cut_finds_it": {"form": "in place of Si, 0.6 Å beneath the outermost plane of a face that ends in Co and Si, though open to the vacuum", "r²SCAN": {"site_without_the_guest": {"neighbours": "3 Co at a mean 2.28 Å and 3 Si at a mean 2.57 Å"}, "guest_off_that_site_A": 0.62, "guest_to_neighbours_A": {"Co": [1.87, 1.91, 1.91], "Si": [2.18, 2.18]}, "largest_move_of_the_host_A": 0.78, "guest_Bader_charge_e": -1.09, "change_in_work_function_eV": 0.07, "segregation_energy_eV": -1.06}, "change_in_work_of_separation_eV_per_guest": {"r²SCAN": 0.18, "PBEsol": 0.25, "RPBE": 0.15}, "at_this_coverage": {"r²SCAN": {"J_m2": 0.02, "percent_of_the_clean_work": 0.8}}, "agreement": "The methods agree on the sign. In r²SCAN, PBEsol and RPBE it raises the work of this parting, which isn't the easiest. They span 0.10 eV, or 40% of the largest."}}, "structure": {"about": "The lowest form at the boundary, relaxed in r²SCAN, in Å, from the guest outwards. The boundary is normal to z.", "cell": [[11.276, 0.0, 0.0], [0.0, 11.276, 0.0], [0.0, 0.0, 24.979]], "atoms": "C 0.00 0.00 0.00; Co -1.49 1.10 -0.14; Co 0.53 -1.67 -0.71; Co 1.81 0.62 -0.02; Si 0.50 -0.66 1.87; Si -1.43 -0.70 -1.46; Si 0.39 2.42 -0.42; Co -1.43 0.50 2.51; Si 2.42 -0.79 -1.61; Si -1.48 1.78 -2.31; Si -1.45 2.53 1.48; Si -1.35 -3.04 -0.65; Si -3.42 -0.02 0.16; Si 0.50 -3.18 1.21; Si 0.45 -1.32 -3.19; Co 2.38 0.45 2.52; Si 0.48 1.73 3.08; Si 2.24 1.68 -2.21; Si 2.30 2.39 1.35; Co -1.42 -0.10 -3.64; Co -3.27 -1.95 -0.97; Si 2.32 -3.10 -0.67; Co 0.47 3.62 1.68; Co 0.43 2.98 -2.67; Si 4.08 -0.04 0.17; Si -3.29 -0.77 2.38; Si -3.37 2.46 -0.42; Co 0.48 -2.51 3.38; Si 0.45 1.16 -4.11; Co 2.34 -0.11 -3.69; Si -1.40 -1.35 3.94; Si 0.45 -3.76 -2.29; Si -3.29 -3.17 1.20; Co 4.22 -1.97 -1.00; Co -1.39 -4.49 0.96; Si 2.35 -1.37 3.96; Si -3.32 -1.34 -3.23; Si 4.14 2.43 -0.43; Si -3.30 1.79 3.11; Si 4.26 -0.77 2.39; Si -1.42 1.12 4.79; Si -1.39 -3.84 3.10; Si 0.43 4.90 -1.62; Co 2.35 -4.53 0.95; Co -3.33 3.03 -2.70; Co -3.31 3.69 1.77; Si -3.31 1.16 -4.10; Si 4.23 -3.18 1.18; Co -5.30 1.13 -0.20; Si 2.34 1.12 4.79; Si -5.19 -0.73 -1.49; Si 2.34 -3.86 3.09; Co -3.29 -2.64 3.49; Co 0.44 -3.21 -4.46; Si 4.24 -1.36 -3.27; Si -1.44 4.29 -3.17; Si 4.22 1.78 3.10; Co -1.41 -5.06 -1.74; Si -1.44 -1.97 -5.00; Si -1.40 4.91 2.24; Si -3.31 -3.83 -2.34; Si 0.47 5.59 0.61; Co 4.11 2.97 -2.65; Co 4.16 3.59 1.66; Co -5.16 0.50 2.50; Co 0.46 2.38 5.25; Si 2.29 4.28 -3.19; Si 0.46 4.27 3.96; Si 2.33 4.88 2.23; Co 2.29 -5.09 -1.77; Si 2.33 -1.99 -5.02; Si -5.16 2.52 1.46; Si -5.21 1.77 -2.35; Si 4.20 1.15 -4.12; Si 0.46 -1.99 5.68; Si -1.43 0.52 -5.86; Si -5.16 -3.11 -0.70; Co 4.23 -2.65 3.48; Si 0.43 3.62 -4.95; Si -3.30 4.93 -1.61; Si 4.20 -3.84 -2.36; Si -1.43 -4.49 -4.04; Si 2.32 0.53 -5.88; Co -1.42 -0.75 6.14; Co -5.19 -0.10 -3.69; Co -3.31 -3.25 -4.51; Si 2.32 -4.50 -4.05; Si -3.27 5.61 0.64; Si 0.47 -4.44 4.82; Co 0.44 1.78 -6.34; Co 2.34 -0.75 6.15; Si 0.46 0.51 6.59; Si 4.17 4.92 -1.63; Si -5.16 -1.38 3.96; Co -3.29 2.38 5.27; Si -3.29 4.30 4.00; Si -3.29 -2.02 5.73; Co -5.17 -4.51 0.97; Si -1.41 3.65 5.75; Co 4.20 -3.26 -4.52; Si -3.32 3.63 -4.96; Si 4.24 5.58 0.62; Si -5.17 1.13 4.80; Co 4.22 2.38 5.26; Si -5.16 -3.89 3.11; Si 4.20 4.27 3.95; Si 2.34 3.65 5.75; Si 0.44 -2.60 -6.70; Co -1.39 5.54 4.43; Co -3.31 1.78 -6.33; Si 4.22 -2.02 5.73; Si -3.30 0.51 6.60; Co -1.44 4.90 -5.37; Si 4.18 3.62 -4.93; Si -3.30 -4.51 4.87; Co 2.32 5.53 4.41; Si -5.24 4.25 -3.17; Co -1.44 -1.34 -7.22; Si -5.19 -1.99 -5.01; Si -5.22 4.88 2.24; Co -5.21 -5.12 -1.77; Si -1.44 3.05 -6.74; Co 2.31 4.89 -5.38; Si 0.44 -0.09 -7.69; Co 2.32 -1.34 -7.23; Si 0.44 -5.10 -5.82; Si 2.32 3.05 -6.75; Co 4.20 1.78 -6.34; Si 4.22 0.51 6.60; Si 4.21 -4.50 4.87; Si -5.20 0.53 -5.88; Si -3.32 -2.60 -6.72; Si -5.20 -4.51 -4.05; Co 0.46 -3.85 7.06; Si -1.43 -2.60 7.50; Co -5.18 -0.75 6.14; Si 0.45 3.03 7.47; Si 2.34 -2.60 7.51; Si 4.20 -2.60 -6.73; Si -3.32 -0.09 -7.69; Si -3.33 -5.13 -5.83; Si -1.43 -0.12 8.36; Si -1.42 -5.12 6.63; Si -5.18 3.63 5.77; Si 2.33 -0.12 8.37; Si 2.33 -5.12 6.62; Si -3.30 3.03 7.48; Co -3.31 -3.87 7.10; Co -5.19 5.50 4.43; Si 4.20 -0.09 -7.70; Si 4.19 -5.14 -5.84; Si 0.44 2.39 -8.53; Co 0.45 1.15 8.79; Co -5.21 4.88 -5.36; Co -5.20 -1.34 -7.23; Si -5.20 3.04 -6.75; Si 4.21 3.03 7.47; Co 4.21 -3.87 7.10; Co -1.43 4.29 7.97; Co 0.44 -4.48 -8.02; Si -1.44 -3.25 -8.49; Co 2.33 4.29 7.97; Si 2.32 -3.26 -8.49; Si -3.32 2.39 -8.53; Co -3.31 1.14 8.80; Si -5.19 -2.60 7.51; Si -1.44 5.52 -7.60; Si -1.44 -0.77 -9.39; Si -1.43 2.38 9.25; Si 2.31 5.52 -7.60; Si 2.32 -0.77 -9.39; Co -3.32 -4.49 -8.03; Si 4.20 2.39 -8.53; Co -1.44 3.65 -9.00; Co 4.21 1.15 8.79; Si 2.33 2.38 9.25; Si 0.45 -3.25 9.27; Si -5.19 -0.12 8.37; Si -5.19 -5.13 6.63; Co 2.32 3.66 -9.00; Co 0.44 0.52 -10.01; Co -1.43 -1.99 9.75; Si 0.45 5.55 8.43; Co 4.20 -4.49 -8.04; Si 0.44 -0.74 10.12; Co 2.32 -1.99 9.76; Si -1.44 1.78 -10.12; Si -3.31 -3.25 9.29; Co -5.19 4.29 7.98; Si -5.20 -3.26 -8.49; Si 2.32 1.78 -10.12; Co -3.32 0.52 -10.00; Si 0.44 4.91 -9.35; Si -3.31 5.54 8.45; Si -3.31 -0.74 10.12; Si 4.20 -3.25 9.29; Si -5.20 5.52 -7.60; Si -5.20 -0.77 -9.39; Co 4.20 0.52 -10.00; Si -5.19 2.38 9.25; Si 4.21 5.54 8.45; Si 0.44 -3.90 -10.23; Si 4.20 -0.74 10.12; Co -5.20 3.65 -9.00; Si -3.32 4.90 -9.36; Si 0.44 1.74 10.99; Si 0.44 -1.51 -11.04; Co -1.44 -2.66 -10.76; Co -5.19 -1.99 9.76; Co 2.32 -2.66 -10.76; Si -1.43 4.86 10.14; Si 4.20 4.90 -9.36; Si -3.32 -3.90 -10.23; Si 2.32 4.86 10.14; Si -5.20 1.78 -10.12; Si -3.32 1.74 10.99; Si -3.32 -1.51 -11.04; Si -1.44 -3.85 10.88; Si 4.20 -3.90 -10.23; Si 2.32 -3.85 10.88; Si 4.20 1.74 10.99; Si 4.20 -1.51 -11.04; Co 0.44 -5.12 10.75; Co -1.44 2.98 11.52; Co 2.32 2.98 11.52; Si -1.44 4.17 -11.29; Si -1.44 -1.46 12.05; Co -5.20 -2.66 -10.76; Si 2.32 4.17 -11.29; Co 0.44 -0.13 12.27; Si 2.32 -1.46 12.05; Co -3.32 -5.12 10.76; Si -5.19 4.86 10.15; Si -1.44 1.04 -12.35; Si 0.44 4.12 11.79; Si 2.32 1.04 -12.35; Co 4.20 -5.12 10.76; Si -5.20 -3.85 10.88; Co -3.32 -0.13 12.27; Co 0.44 5.51 -11.51; Si -1.44 -4.60 -11.87; Si -3.32 4.12 11.79; Si 2.32 -4.60 -11.87; Co 4.20 -0.13 12.27; Co -5.20 2.98 11.52; Si -5.20 4.17 -11.29; Si 4.20 4.12 11.79; Co -3.32 5.51 -11.51; Si -5.20 -1.46 12.05; Co 4.20 5.51 -11.51; Si -5.20 1.04 -12.35; Si -5.20 -4.60 -11.87"}, "run_times": ["relaxations with the learned potential PET-MAD, which propose the guest's sites, 3 runs (96 to 252 atoms): 161 to 947 s each on 16 vCPUs (AMD EPYC, Intel Xeon).", "r²SCAN relaxation, 7 runs (96 atoms): 70 to 647 s each on 8 vCPUs (AMD EPYC, Intel Xeon).", "r²SCAN single point, with a search for lower electronic states, in the DFT code, 2 runs (96 atoms): 477 to 619 s each on 8 vCPUs (AMD EPYC).", "PBEsol stresses of the perfect crystal, for its lattice, in the DFT code (3 atoms): 6 s on 16 vCPUs (AMD EPYC).", "PBEsol single point, with a search for lower electronic states, in the DFT code, 2 runs (96 atoms): 176 to 305 s each on 8 vCPUs (AMD EPYC, Intel Xeon).", "RPBE stresses of the perfect crystal, for its lattice, in the DFT code (3 atoms): 6 s on 16 vCPUs (AMD EPYC).", "RPBE single point, with a search for lower electronic states, in the DFT code, 2 runs (96 atoms): 157 to 163 s each on 8 vCPUs (AMD EPYC).", "r²SCAN relaxation (252 atoms): 13 s on one H200.", "r²SCAN relaxation, 16 runs (252 atoms): 389 to 1,277 s each on 16 vCPUs (AMD EPYC, Intel Xeon).", "r²SCAN single point, with a search for lower electronic states, in the DFT code, 2 runs (252 atoms): 66 to 96 s each on one H200.", "r²SCAN relaxation, 13 runs (252 atoms): 18 to 41 s each on one H100.", "r²SCAN single point, with a search for lower electronic states, in the DFT code, 9 runs (252 atoms): 72 to 129 s each on one H100.", "PBEsol single point, with a search for lower electronic states, in the DFT code, 3 runs (252 atoms): 34 to 65 s each on one H100.", "PBEsol single point, with a search for lower electronic states, in the DFT code, 2 runs (252 atoms): 31 to 41 s each on one H200.", "RPBE single point, with a search for lower electronic states, in the DFT code, 3 runs (252 atoms): 47 to 66 s each on one H100.", "RPBE single point, with a search for lower electronic states, in the DFT code, 2 runs (252 atoms): 40 to 48 s each on one H200."]}